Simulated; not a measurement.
{"material": "amorphous Sr₀.₇P₀.₃O₀.₈₈N₀.₃₈ on GaN", "family": "amorphous insulators on GaN and silicon carbide", "design": {"channel": "GaN", "host": "Sr", "guest": "P", "share": 0.3, "nitrogen": 0.3}, "what": "one periodic stack of amorphous Sr₀.₇P₀.₃O₀.₈₈N₀.₃₈ and GaN(0001), with two interfaces", "formula": "Ga120Sr35H18N141O50P15", "method": "Quenched from the melt with the learned potential PET-MAD, and partly relaxed in r²SCAN with the channel's inner planes held. The barriers use this stack's line-up, HSE06 edges for the channel, and dielectric-dependent PBE0 edges for the vibrating glass. The channel is two mirrored halves, whose backs are capped with hydrogen and face each other across a gap.", "check_against_measurements": {"summary": "Barriers for holes were compared with 18 photoemission values from three groups, mostly of simple oxides on GaN. A change of insulator within one group's values was 0.63 eV off, against 1.03 eV for predicting no change, but among the metal oxides alone it was hardly better than predicting no change. Barriers for electrons failed the same check (1.6 eV off, no better than no change), and oxynitrides, the interface's own dipole and the other properties are unchecked.", "properties": {"barrier for holes": {"bar": "missed, with an error in a change of 0.63 eV, where 0.5 was allowed and predicting no change gives 1.03", "least_change_taken_as_resolved": "0.65 eV"}}, "failed": {"barrier for electrons": "an error in a change of 1.63 eV, against a bar of 0.50 and 1.60 for predicting no change"}}, "known_limit": "Against 12 measured cases on GaN and SiC, ten of this method's conduction edges were within about 0.8 eV, as often high as low. MgO's was about 3 eV too low, and that of an oxide of Al and Ti 1.5 eV too high. So a change in the barrier for electrons between insulators was no better than predicting none.", "caveats": ["By our own rule, a cell is partly crystallised if its cations' strongest Bragg peak is over half a perfect crystal's. Glassy ones have 0.15 to 0.4 of it, and some lie between.", "The hybrid's gaps of these glasses can miss those of real films by about 2 eV either way. Silica's is 9.9 eV against a measured 8.9 (Afanas'ev and Stesmans, 2000), and MgO's barriers on GaN are 2.3 eV for holes and 0.1 for electrons, against a measured 1.2 and 2.8 (Supardan and colleagues, 2019)."], "quench_ps": 13.8, "partly_crystallised": false, "strongest_bragg_peak_of_the_cations": 0.258, "barriers_ev": {"electrons": 0.685, "holes": 0.603}, "r2scan_gap_at_one_k_point_ev": 0.53, "largest_force_left_ev_angstrom": 0.801, "structure_from_learned_potential": {"lattice_angstrom": [[9.567, 5.524, 0.0], [-9.567, 5.524, 0.0], [0.0, 0.0, 50.663]], "sites_fractional": [["Ga", 0.0021, 0.5082, 0.5541], ["Ga", 0.1693, 0.8303, 0.5416], ["Ga", 0.9996, 0.0039, 0.5467], ["Ga", 0.1561, 0.3292, 0.5562], ["Ga", 0.3387, 0.6626, 0.5503], ["Ga", 0.3362, 0.1607, 0.5557], ["Ga", 0.4961, 0.4891, 0.5585], ["Ga", 0.6637, 0.836, 0.5529], ["Ga", 0.4901, 0.99, 0.5536], ["Ga", 0.6733, 0.3204, 0.5554], ["Ga", 0.8266, 0.6655, 0.5557], ["Ga", 0.8205, 0.1889, 0.555], ["N", 0.1721, 0.6644, 0.539], ["N", 0.3325, 0.9998, 0.5392], ["N", 0.1698, 0.1689, 0.5423], ["N", 0.33, 0.4891, 0.5427], ["N", 0.5001, 0.8313, 0.5394], ["N", 0.5045, 0.329, 0.5436], ["N", 0.6604, 0.6651, 0.5433], ["N", 0.8325, 0.0092, 0.5446], ["N", 0.6504, 0.1526, 0.5385], ["N", 0.8308, 0.5017, 0.5423], ["N", 0.9985, 0.8325, 0.5419], ["N", 0.9977, 0.3383, 0.5416], ["Ga", 0.1669, 0.662, 0.5003], ["Ga", 0.3382, 0.0047, 0.5008], ["Ga", 0.1705, 0.1703, 0.5023], ["Ga", 0.3336, 0.4971, 0.5031], ["Ga", 0.5, 0.8341, 0.5014], ["Ga", 0.5021, 0.3338, 0.5039], ["Ga", 0.6643, 0.6649, 0.5034], ["Ga", 0.8305, 0.0018, 0.5021], ["Ga", 0.6648, 0.1657, 0.5014], ["Ga", 0.8322, 0.4992, 0.5031], ["Ga", 0.9964, 0.8313, 0.5005], ["Ga", 0.0001, 0.3337, 0.5028], ["N", 0.0, 0.5, 0.4899], ["N", 0.1667, 0.8333, 0.4899], ["N", 0.0, 0.0, 0.4899], ["N", 0.1667, 0.3333, 0.4899], ["N", 0.3333, 0.6667, 0.4899], ["N", 0.3333, 0.1667, 0.4899], ["N", 0.5, 0.5, 0.4899], ["N", 0.6667, 0.8333, 0.4899], ["N", 0.5, 0.0, 0.4899], ["N", 0.6667, 0.3333, 0.4899], ["N", 0.8333, 0.6667, 0.4899], ["N", 0.8333, 0.1667, 0.4899], ["Ga", 0.0, 0.5, 0.4513], ["Ga", 0.1667, 0.8333, 0.4513], ["Ga", 0.0, 0.0, 0.4513], ["Ga", 0.1667, 0.3333, 0.4513], ["Ga", 0.3333, 0.6667, 0.4513], ["Ga", 0.3333, 0.1667, 0.4513], ["Ga", 0.5, 0.5, 0.4513], ["Ga", 0.6667, 0.8333, 0.4513], ["Ga", 0.5, 0.0, 0.4513], ["Ga", 0.6667, 0.3333, 0.4513], ["Ga", 0.8333, 0.6667, 0.4513], ["Ga", 0.8333, 0.1667, 0.4513], ["N", 0.1667, 0.6667, 0.4386], ["N", 0.3333, 1.0, 0.4386], ["N", 0.1667, 0.1667, 0.4386], ["N", 0.3333, 0.5, 0.4386], ["N", 0.5, 0.8333, 0.4386], ["N", 0.5, 0.3333, 0.4386], ["N", 0.6667, 0.6667, 0.4386], ["N", 0.8333, 1.0, 0.4386], ["N", 0.6667, 0.1667, 0.4386], ["N", 0.8333, 0.5, 0.4386], ["N", 0.0, 0.8333, 0.4386], ["N", 1.0, 0.3333, 0.4386], ["Ga", 0.1667, 0.6667, 0.4], ["Ga", 0.3333, 1.0, 0.4], ["Ga", 0.1667, 0.1667, 0.4], ["Ga", 0.3333, 0.5, 0.4], ["Ga", 0.5, 0.8333, 0.4], ["Ga", 0.5, 0.3333, 0.4], ["Ga", 0.6667, 0.6667, 0.4], ["Ga", 0.8333, 1.0, 0.4], ["Ga", 0.6667, 0.1667, 0.4], ["Ga", 0.8333, 0.5, 0.4], ["Ga", 0.0, 0.8333, 0.4], ["Ga", 1.0, 0.3333, 0.4], ["N", 0.0, 0.5, 0.3874], ["N", 0.1667, 0.8333, 0.3874], ["N", 0.0, 0.0, 0.3874], ["N", 0.1667, 0.3333, 0.3874], ["N", 0.3333, 0.6667, 0.3874], ["N", 0.3333, 0.1667, 0.3874], ["N", 0.5, 0.5, 0.3874], ["N", 0.6667, 0.8333, 0.3874], ["N", 0.5, 0.0, 0.3874], ["N", 0.6667, 0.3333, 0.3874], ["N", 0.8333, 0.6667, 0.3874], ["N", 0.8333, 0.1667, 0.3874], ["Ga", 0.0, 0.5, 0.3488], ["Ga", 0.1667, 0.8333, 0.3488], ["Ga", 0.0, 0.0, 0.3488], ["Ga", 0.1667, 0.3333, 0.3488], ["Ga", 0.3333, 0.6667, 0.3488], ["Ga", 0.3333, 0.1667, 0.3488], ["Ga", 0.5, 0.5, 0.3488], ["Ga", 0.6667, 0.8333, 0.3488], ["Ga", 0.5, 0.0, 0.3488], ["Ga", 0.6667, 0.3333, 0.3488], ["Ga", 0.8333, 0.6667, 0.3488], ["Ga", 0.8333, 0.1667, 0.3488], ["N", 0.1667, 0.6667, 0.3361], ["N", 0.3333, 1.0, 0.3361], ["N", 0.1667, 0.1667, 0.3361], ["N", 0.3333, 0.5, 0.3361], ["N", 0.5, 0.8333, 0.3361], ["N", 0.5, 0.3333, 0.3361], ["N", 0.6667, 0.6667, 0.3361], ["N", 0.8333, 1.0, 0.3361], ["N", 0.6667, 0.1667, 0.3361], ["N", 0.8333, 0.5, 0.3361], ["N", 0.0, 0.8333, 0.3361], ["N", 1.0, 0.3333, 0.3361], ["H", 0.3333, 1.0, 0.316], ["H", 0.1667, 0.1667, 0.316], ["H", 0.3333, 0.5, 0.316], ["H", 0.5, 0.8333, 0.316], ["H", 0.6667, 0.6667, 0.316], ["H", 0.6667, 0.1667, 0.316], ["H", 0.8333, 0.5, 0.316], ["H", 0.0, 0.8333, 0.316], ["H", 1.0, 0.3333, 0.316], ["Ga", 0.995, 0.501, 0.9967], ["Ga", 0.1769, 0.8298, 0.9978], ["Ga", 0.9926, 0.9908, 0.9974], ["Ga", 0.1624, 0.3359, 0.9971], ["Ga", 0.3584, 0.678, 0.0004], ["Ga", 0.329, 0.1728, 0.9977], ["Ga", 0.5009, 0.4974, 0.9984], ["Ga", 0.6399, 0.8251, 0.9969], ["Ga", 0.4998, 0.0019, 0.0111], ["Ga", 0.6569, 0.3299, 0.002], ["Ga", 0.8282, 0.666, 0.0066], ["Ga", 0.8262, 0.1669, 0.998], ["N", 0.1728, 0.6619, 0.0107], ["N", 0.3306, 0.0036, 0.0123], ["N", 0.1571, 0.1627, 0.0108], ["N", 0.3349, 0.498, 0.012], ["N", 0.5013, 0.8401, 0.0183], ["N", 0.4938, 0.3304, 0.0144], ["N", 0.6633, 0.6705, 0.0125], ["N", 0.8223, 0.9931, 0.0096], ["N", 0.6668, 0.1703, 0.0145], ["N", 0.8284, 0.4973, 0.0125], ["N", 0.0047, 0.8285, 0.0118], ["N", 0.9931, 0.334, 0.0112], ["Ga", 0.1678, 0.6654, 0.0499], ["Ga", 0.3296, 0.0009, 0.0518], ["Ga", 0.1653, 0.167, 0.0498], ["Ga", 0.333, 0.4986, 0.0504], ["Ga", 0.5002, 0.8315, 0.0547], ["Ga", 0.4984, 0.333, 0.0516], ["Ga", 0.6636, 0.667, 0.0514], ["Ga", 0.8309, 0.9985, 0.0493], ["Ga", 0.6702, 0.1696, 0.0529], ["Ga", 0.8338, 0.4984, 0.0517], ["Ga", 0.0026, 0.835, 0.0512], ["Ga", 0.9999, 0.3337, 0.0499], ["N", 0.0, 0.5, 0.0639], ["N", 0.1667, 0.8333, 0.0639], ["N", 0.0, 0.0, 0.0639], ["N", 0.1667, 0.3333, 0.0639], ["N", 0.3333, 0.6667, 0.0639], ["N", 0.3333, 0.1667, 0.0639], ["N", 0.5, 0.5, 0.0639], ["N", 0.6667, 0.8333, 0.0639], ["N", 0.5, 0.0, 0.0639], ["N", 0.6667, 0.3333, 0.0639], ["N", 0.8333, 0.6667, 0.0639], ["N", 0.8333, 0.1667, 0.0639], ["Ga", 0.0, 0.5, 0.1025], ["Ga", 0.1667, 0.8333, 0.1025], ["Ga", 0.0, 0.0, 0.1025], ["Ga", 0.1667, 0.3333, 0.1025], ["Ga", 0.3333, 0.6667, 0.1025], ["Ga", 0.3333, 0.1667, 0.1025], ["Ga", 0.5, 0.5, 0.1025], ["Ga", 0.6667, 0.8333, 0.1025], ["Ga", 0.5, 0.0, 0.1025], ["Ga", 0.6667, 0.3333, 0.1025], ["Ga", 0.8333, 0.6667, 0.1025], ["Ga", 0.8333, 0.1667, 0.1025], ["N", 0.1667, 0.6667, 0.1152], ["N", 0.3333, 1.0, 0.1152], ["N", 0.1667, 0.1667, 0.1152], ["N", 0.3333, 0.5, 0.1152], ["N", 0.5, 0.8333, 0.1152], ["N", 0.5, 0.3333, 0.1152], ["N", 0.6667, 0.6667, 0.1152], ["N", 0.8333, 1.0, 0.1152], ["N", 0.6667, 0.1667, 0.1152], ["N", 0.8333, 0.5, 0.1152], ["N", 0.0, 0.8333, 0.1152], ["N", 1.0, 0.3333, 0.1152], ["Ga", 0.1667, 0.6667, 0.1538], ["Ga", 0.3333, 1.0, 0.1538], ["Ga", 0.1667, 0.1667, 0.1538], ["Ga", 0.3333, 0.5, 0.1538], ["Ga", 0.5, 0.8333, 0.1538], ["Ga", 0.5, 0.3333, 0.1538], ["Ga", 0.6667, 0.6667, 0.1538], ["Ga", 0.8333, 1.0, 0.1538], ["Ga", 0.6667, 0.1667, 0.1538], ["Ga", 0.8333, 0.5, 0.1538], ["Ga", 0.0, 0.8333, 0.1538], ["Ga", 1.0, 0.3333, 0.1538], ["N", 0.0, 0.5, 0.1664], ["N", 0.1667, 0.8333, 0.1664], ["N", 0.0, 0.0, 0.1664], ["N", 0.1667, 0.3333, 0.1664], ["N", 0.3333, 0.6667, 0.1664], ["N", 0.3333, 0.1667, 0.1664], ["N", 0.5, 0.5, 0.1664], ["N", 0.6667, 0.8333, 0.1664], ["N", 0.5, 0.0, 0.1664], ["N", 0.6667, 0.3333, 0.1664], ["N", 0.8333, 0.6667, 0.1664], ["N", 0.8333, 0.1667, 0.1664], ["Ga", 0.0, 0.5, 0.2051], ["Ga", 0.1667, 0.8333, 0.2051], ["Ga", 0.0, 0.0, 0.2051], ["Ga", 0.1667, 0.3333, 0.2051], ["Ga", 0.3333, 0.6667, 0.2051], ["Ga", 0.3333, 0.1667, 0.2051], ["Ga", 0.5, 0.5, 0.2051], ["Ga", 0.6667, 0.8333, 0.2051], ["Ga", 0.5, 0.0, 0.2051], ["Ga", 0.6667, 0.3333, 0.2051], ["Ga", 0.8333, 0.6667, 0.2051], ["Ga", 0.8333, 0.1667, 0.2051], ["N", 0.1667, 0.6667, 0.2177], ["N", 0.3333, 1.0, 0.2177], ["N", 0.1667, 0.1667, 0.2177], ["N", 0.3333, 0.5, 0.2177], ["N", 0.5, 0.8333, 0.2177], ["N", 0.5, 0.3333, 0.2177], ["N", 0.6667, 0.6667, 0.2177], ["N", 0.8333, 1.0, 0.2177], ["N", 0.6667, 0.1667, 0.2177], ["N", 0.8333, 0.5, 0.2177], ["N", 0.0, 0.8333, 0.2177], ["N", 1.0, 0.3333, 0.2177], ["H", 0.3333, 1.0, 0.2378], ["H", 0.1667, 0.1667, 0.2378], ["H", 0.3333, 0.5, 0.2378], ["H", 0.5, 0.8333, 0.2378], ["H", 0.6667, 0.6667, 0.2378], ["H", 0.6667, 0.1667, 0.2378], ["H", 0.8333, 0.5, 0.2378], ["H", 0.0, 0.8333, 0.2378], ["H", 1.0, 0.3333, 0.2378], ["P", 0.5085, 0.3306, 0.953], ["Sr", 0.2949, 0.5805, 0.8704], ["N", 0.3316, 0.9209, 0.7935], ["N", 0.4372, 0.1368, 0.6863], ["P", 0.9728, 0.2496, 0.8799], ["Sr", 0.8519, 0.7347, 0.6835], ["O", 0.0656, 0.4416, 0.7891], ["N", 0.4021, 0.1887, 0.796], ["O", 0.9975, 0.7825, 0.895], ["Sr", 0.3391, 0.5626, 0.6831], ["N", 0.8113, 0.5425, 0.8219], ["Sr", 0.803, 0.3424, 0.9337], ["O", 0.7931, 0.7061, 0.7853], ["N", 0.535, 0.342, 0.9214], ["N", 0.5353, 0.7814, 0.8451], ["Sr", 0.1788, 0.5308, 0.6138], ["O", 0.1473, 0.7748, 0.7067], ["O", 0.9733, 0.5315, 0.9612], ["Sr", 0.1937, 0.1283, 0.7091], ["O", 0.3522, 0.5363, 0.8249], ["P", 0.0116, 0.0158, 0.6515], ["O", 0.2075, 0.2194, 0.7734], ["O", 0.2156, 0.8328, 0.9622], ["O", 0.0964, 0.7601, 0.7704], ["O", 0.7666, 0.978, 0.7564], ["N", 0.0492, 0.6939, 0.6423], ["O", 0.2122, 0.5928, 0.7221], ["O", 0.4926, 0.4686, 0.5951], ["O", 0.0724, 0.9631, 0.6736], ["Sr", 0.2183, 0.5921, 0.9474], ["O", 0.6386, 0.8617, 0.5916], ["O", 0.6504, 0.3217, 0.8801], ["O", 0.1219, 0.3092, 0.5928], ["N", 0.983, 0.1403, 0.7259], ["P", 0.0019, 0.5597, 0.6601], ["N", 0.4304, 0.2723, 0.7449], ["N", 0.431, 0.1553, 0.6622], ["O", 0.4026, 0.4949, 0.7491], ["O", 0.0799, 0.0137, 0.8466], ["Sr", 0.5554, 0.6501, 0.9298], ["O", 0.5167, 0.7364, 0.7951], ["Sr", 0.6461, 0.6777, 0.6187], ["P", 0.8233, 0.0237, 0.7272], ["O", 0.8561, 0.7993, 0.8322], ["N", 0.5519, 0.4833, 0.9638], ["Sr", 0.4436, 0.0183, 0.9495], ["O", 0.1032, 0.3301, 0.8622], ["Sr", 0.5911, 0.4107, 0.6791], ["Sr", 0.9855, 0.9463, 0.7661], ["O", 0.3842, 0.8022, 0.6965], ["Sr", 0.2863, 0.2638, 0.6154], ["P", 0.3226, 0.1798, 0.7687], ["P", 0.7627, 0.6505, 0.8149], ["O", 0.9341, 0.036, 0.8099], ["O", 0.5967, 0.6254, 0.6659], ["P", 0.5073, 0.668, 0.8233], ["O", 0.7821, 0.1626, 0.9631], ["O", 0.9661, 0.9389, 0.9627], ["O", 0.0438, 0.5858, 0.5876], ["O", 0.4707, 0.7955, 0.6303], ["Sr", 0.2305, 0.9352, 0.8709], ["N", 0.3572, 0.1985, 0.9608], ["O", 0.3845, 0.6755, 0.5876], ["Sr", 0.2464, 0.2933, 0.9243], ["Sr", 0.9014, 0.5195, 0.7798], ["N", 0.331, 0.8401, 0.7444], ["Sr", 0.6164, 0.716, 0.7549], ["Sr", 0.1427, 0.3854, 0.7502], ["N", 0.7668, 0.2664, 0.5863], ["N", 0.2427, 0.0215, 0.7549], ["Sr", 0.1332, 0.2965, 0.8166], ["O", 0.7876, 0.8762, 0.7144], ["N", 0.6033, 0.5931, 0.8233], ["Sr", 0.5541, 0.1433, 0.6172], ["P", 0.2465, 0.8822, 0.7659], ["O", 0.1573, 0.3606, 0.9619], ["Sr", 0.9997, 0.7652, 0.942], ["P", 0.5103, 0.2345, 0.8961], ["Sr", 0.2557, 0.8844, 0.6655], ["O", 0.8418, 0.6963, 0.5919], ["O", 0.7222, 0.0653, 0.7123], ["P", 0.455, 0.4157, 0.7321], ["O", 0.8476, 0.1372, 0.8638], ["N", 0.8438, 0.48, 0.6703], ["P", 0.4823, 0.8246, 0.6], ["O", 0.0044, 0.1688, 0.9018], ["O", 0.3263, 0.5363, 0.9136], ["Sr", 0.8736, 0.9014, 0.878], ["O", 0.0428, 0.1655, 0.6576], ["O", 0.6197, 0.2879, 0.9657], ["N", 0.4868, 0.7465, 0.9696], ["N", 0.0994, 0.4931, 0.6628], ["Sr", 0.8338, 0.4926, 0.61], ["O", 0.9431, 0.3591, 0.893], ["O", 0.3684, 0.3783, 0.7053], ["Sr", 0.5226, 0.0857, 0.732], ["Sr", 0.0973, 0.8377, 0.6007], ["Sr", 0.87, 0.1255, 0.6117], ["P", 0.2619, 0.749, 0.7181], ["Sr", 0.9346, 0.5696, 0.867], ["O", 0.6108, 0.5115, 0.7251], ["Sr", 0.894, 0.2579, 0.6798], ["O", 0.8517, 0.9111, 0.6501], ["O", 0.6957, 0.8738, 0.9077], ["Sr", 0.6027, 0.9796, 0.8772], ["Sr", 0.5491, 0.3441, 0.8383], ["Sr", 0.6357, 0.9014, 0.6712], ["Sr", 0.6828, 0.9864, 0.8066], ["P", 0.4585, 0.0778, 0.7994], ["O", 0.5818, 0.1133, 0.7798], ["O", 0.0781, 0.0179, 0.6249], ["N", 0.4436, 0.9356, 0.5905], ["O", 0.3891, 0.2274, 0.8784], ["P", 0.0026, 0.9465, 0.8205], ["O", 0.3263, 0.1178, 0.5908], ["O", 0.1756, 0.7005, 0.8549], ["N", 0.4759, 0.0784, 0.9032], ["Sr", 0.2411, 0.6779, 0.8102], ["O", 0.5147, 0.0881, 0.8276], ["O", 0.7239, 0.1151, 0.6466], ["Sr", 0.852, 0.0329, 0.939]]}, "structure_after_r2scan": {"lattice_angstrom": [[9.567, 5.524, 0.0], [-9.567, 5.524, 0.0], [0.0, 0.0, 50.663]], "sites_fractional": [["Ga", 0.0044, 0.506, 0.5543], ["Ga", 0.1671, 0.8292, 0.5425], ["Ga", 0.0004, 0.007, 0.5626], ["Ga", 0.1594, 0.3278, 0.5559], ["Ga", 0.3416, 0.6641, 0.5502], ["Ga", 0.3384, 0.1638, 0.5551], ["Ga", 0.499, 0.4919, 0.5578], ["Ga", 0.6708, 0.8421, 0.5521], ["Ga", 0.4908, 0.9898, 0.5533], ["Ga", 0.6759, 0.3212, 0.555], ["Ga", 0.8302, 0.6642, 0.5551], ["Ga", 0.8203, 0.1821, 0.5538], ["N", 0.1746, 0.6646, 0.5392], ["N", 0.3326, 0.9983, 0.5395], ["N", 0.1715, 0.1683, 0.5428], ["N", 0.3328, 0.4918, 0.5422], ["N", 0.5021, 0.8319, 0.5391], ["N", 0.5091, 0.333, 0.5429], ["N", 0.6639, 0.6675, 0.5431], ["N", 0.8344, 0.013, 0.5429], ["N", 0.6495, 0.1531, 0.5382], ["N", 0.8337, 0.4994, 0.5418], ["N", 0.9983, 0.8293, 0.5418], ["N", 0.9997, 0.3376, 0.5415], ["Ga", 0.1671, 0.6631, 0.5007], ["Ga", 0.3371, 0.0041, 0.5012], ["Ga", 0.1669, 0.1665, 0.5043], ["Ga", 0.3331, 0.4961, 0.5033], ["Ga", 0.5012, 0.8345, 0.5015], ["Ga", 0.5019, 0.3336, 0.504], ["Ga", 0.665, 0.6657, 0.5036], ["Ga", 0.8347, 0.0033, 0.5039], ["Ga", 0.6652, 0.1655, 0.5013], ["Ga", 0.8328, 0.4998, 0.5032], ["Ga", 0.9955, 0.8338, 0.5026], ["Ga", 0.0007, 0.3334, 0.503], ["N", 0.0, 0.5, 0.4899], ["N", 0.1667, 0.8333, 0.4899], ["N", 0.0, 0.0, 0.4899], ["N", 0.1667, 0.3333, 0.4899], ["N", 0.3333, 0.6667, 0.4899], ["N", 0.3333, 0.1667, 0.4899], ["N", 0.5, 0.5, 0.4899], ["N", 0.6667, 0.8333, 0.4899], ["N", 0.5, 0.0, 0.4899], ["N", 0.6667, 0.3333, 0.4899], ["N", 0.8333, 0.6667, 0.4899], ["N", 0.8333, 0.1667, 0.4899], ["Ga", 0.0, 0.5, 0.4513], ["Ga", 0.1667, 0.8333, 0.4513], ["Ga", 0.0, 0.0, 0.4513], ["Ga", 0.1667, 0.3333, 0.4513], ["Ga", 0.3333, 0.6667, 0.4513], ["Ga", 0.3333, 0.1667, 0.4513], ["Ga", 0.5, 0.5, 0.4513], ["Ga", 0.6667, 0.8333, 0.4513], ["Ga", 0.5, 0.0, 0.4513], ["Ga", 0.6667, 0.3333, 0.4513], ["Ga", 0.8333, 0.6667, 0.4513], ["Ga", 0.8333, 0.1667, 0.4513], ["N", 0.1667, 0.6667, 0.4386], ["N", 0.3333, 1.0, 0.4386], ["N", 0.1667, 0.1667, 0.4386], ["N", 0.3333, 0.5, 0.4386], ["N", 0.5, 0.8333, 0.4386], ["N", 0.5, 0.3333, 0.4386], ["N", 0.6667, 0.6667, 0.4386], ["N", 0.8333, 1.0, 0.4386], ["N", 0.6667, 0.1667, 0.4386], ["N", 0.8333, 0.5, 0.4386], ["N", 0.0, 0.8333, 0.4386], ["N", 1.0, 0.3333, 0.4386], ["Ga", 0.1667, 0.6667, 0.4], ["Ga", 0.3333, 1.0, 0.4], ["Ga", 0.1667, 0.1667, 0.4], ["Ga", 0.3333, 0.5, 0.4], ["Ga", 0.5, 0.8333, 0.4], ["Ga", 0.5, 0.3333, 0.4], ["Ga", 0.6667, 0.6667, 0.4], ["Ga", 0.8333, 1.0, 0.4], ["Ga", 0.6667, 0.1667, 0.4], ["Ga", 0.8333, 0.5, 0.4], ["Ga", 0.0, 0.8333, 0.4], ["Ga", 1.0, 0.3333, 0.4], ["N", 0.0, 0.5, 0.3874], ["N", 0.1667, 0.8333, 0.3874], ["N", 0.0, 0.0, 0.3874], ["N", 0.1667, 0.3333, 0.3874], ["N", 0.3333, 0.6667, 0.3874], ["N", 0.3333, 0.1667, 0.3874], ["N", 0.5, 0.5, 0.3874], ["N", 0.6667, 0.8333, 0.3874], ["N", 0.5, 0.0, 0.3874], ["N", 0.6667, 0.3333, 0.3874], ["N", 0.8333, 0.6667, 0.3874], ["N", 0.8333, 0.1667, 0.3874], ["Ga", 0.0, 0.5, 0.3488], ["Ga", 0.1667, 0.8333, 0.3488], ["Ga", 0.0, 0.0, 0.3488], ["Ga", 0.1667, 0.3333, 0.3488], ["Ga", 0.3333, 0.6667, 0.3488], ["Ga", 0.3333, 0.1667, 0.3488], ["Ga", 0.5, 0.5, 0.3488], ["Ga", 0.6667, 0.8333, 0.3488], ["Ga", 0.5, 0.0, 0.3488], ["Ga", 0.6667, 0.3333, 0.3488], ["Ga", 0.8333, 0.6667, 0.3488], ["Ga", 0.8333, 0.1667, 0.3488], ["N", 0.1667, 0.6667, 0.3361], ["N", 0.3333, 1.0, 0.3361], ["N", 0.1667, 0.1667, 0.3361], ["N", 0.3333, 0.5, 0.3361], ["N", 0.5, 0.8333, 0.3361], ["N", 0.5, 0.3333, 0.3361], ["N", 0.6667, 0.6667, 0.3361], ["N", 0.8333, 1.0, 0.3361], ["N", 0.6667, 0.1667, 0.3361], ["N", 0.8333, 0.5, 0.3361], ["N", 0.0, 0.8333, 0.3361], ["N", 1.0, 0.3333, 0.3361], ["H", 0.3333, 1.0, 0.316], ["H", 0.1667, 0.1667, 0.316], ["H", 0.3333, 0.5, 0.316], ["H", 0.5, 0.8333, 0.316], ["H", 0.6667, 0.6667, 0.316], ["H", 0.6667, 0.1667, 0.316], ["H", 0.8333, 0.5, 0.316], ["H", 0.0, 0.8333, 0.316], ["H", 1.0, 0.3333, 0.316], ["Ga", 0.9974, 0.5042, 0.997], ["Ga", 0.1798, 0.8316, 0.9977], ["Ga", 0.9904, 0.9883, 0.9976], ["Ga", 0.1628, 0.3338, 0.9959], ["Ga", 0.3594, 0.6823, 0.0005], ["Ga", 0.3332, 0.1729, 0.9968], ["Ga", 0.5009, 0.4975, 0.997], ["Ga", 0.6427, 0.8304, 0.9973], ["Ga", 0.5007, 0.002, 0.0113], ["Ga", 0.6608, 0.3334, 0.0033], ["Ga", 0.8303, 0.6688, 0.0062], ["Ga", 0.8262, 0.1675, 0.9977], ["N", 0.1743, 0.6639, 0.0111], ["N", 0.3324, 0.0047, 0.0125], ["N", 0.1596, 0.1624, 0.0099], ["N", 0.3346, 0.4989, 0.011], ["N", 0.5029, 0.8409, 0.0189], ["N", 0.4952, 0.3334, 0.0141], ["N", 0.6631, 0.6706, 0.0118], ["N", 0.8241, 0.9957, 0.0102], ["N", 0.6678, 0.1711, 0.0146], ["N", 0.8319, 0.5011, 0.0129], ["N", 0.0071, 0.83, 0.0119], ["N", 0.9957, 0.3352, 0.0106], ["Ga", 0.168, 0.6657, 0.0499], ["Ga", 0.3295, 0.0011, 0.0517], ["Ga", 0.1655, 0.167, 0.0493], ["Ga", 0.3328, 0.4984, 0.0498], ["Ga", 0.5002, 0.8316, 0.0551], ["Ga", 0.4979, 0.3334, 0.0514], ["Ga", 0.6633, 0.6668, 0.051], ["Ga", 0.8311, 0.999, 0.0495], ["Ga", 0.6704, 0.1695, 0.0529], ["Ga", 0.8345, 0.4995, 0.0518], ["Ga", 0.0028, 0.8351, 0.0512], ["Ga", 0.0004, 0.3339, 0.0495], ["N", 0.0, 0.5, 0.0639], ["N", 0.1667, 0.8333, 0.0639], ["N", 0.0, 0.0, 0.0639], ["N", 0.1667, 0.3333, 0.0639], ["N", 0.3333, 0.6667, 0.0639], ["N", 0.3333, 0.1667, 0.0639], ["N", 0.5, 0.5, 0.0639], ["N", 0.6667, 0.8333, 0.0639], ["N", 0.5, 0.0, 0.0639], ["N", 0.6667, 0.3333, 0.0639], ["N", 0.8333, 0.6667, 0.0639], ["N", 0.8333, 0.1667, 0.0639], ["Ga", 0.0, 0.5, 0.1025], ["Ga", 0.1667, 0.8333, 0.1025], ["Ga", 0.0, 0.0, 0.1025], ["Ga", 0.1667, 0.3333, 0.1025], ["Ga", 0.3333, 0.6667, 0.1025], ["Ga", 0.3333, 0.1667, 0.1025], ["Ga", 0.5, 0.5, 0.1025], ["Ga", 0.6667, 0.8333, 0.1025], ["Ga", 0.5, 0.0, 0.1025], ["Ga", 0.6667, 0.3333, 0.1025], ["Ga", 0.8333, 0.6667, 0.1025], ["Ga", 0.8333, 0.1667, 0.1025], ["N", 0.1667, 0.6667, 0.1152], ["N", 0.3333, 1.0, 0.1152], ["N", 0.1667, 0.1667, 0.1152], ["N", 0.3333, 0.5, 0.1152], ["N", 0.5, 0.8333, 0.1152], ["N", 0.5, 0.3333, 0.1152], ["N", 0.6667, 0.6667, 0.1152], ["N", 0.8333, 1.0, 0.1152], ["N", 0.6667, 0.1667, 0.1152], ["N", 0.8333, 0.5, 0.1152], ["N", 0.0, 0.8333, 0.1152], ["N", 1.0, 0.3333, 0.1152], ["Ga", 0.1667, 0.6667, 0.1538], ["Ga", 0.3333, 1.0, 0.1538], ["Ga", 0.1667, 0.1667, 0.1538], ["Ga", 0.3333, 0.5, 0.1538], ["Ga", 0.5, 0.8333, 0.1538], ["Ga", 0.5, 0.3333, 0.1538], ["Ga", 0.6667, 0.6667, 0.1538], ["Ga", 0.8333, 1.0, 0.1538], ["Ga", 0.6667, 0.1667, 0.1538], ["Ga", 0.8333, 0.5, 0.1538], ["Ga", 0.0, 0.8333, 0.1538], ["Ga", 1.0, 0.3333, 0.1538], ["N", 0.0, 0.5, 0.1664], ["N", 0.1667, 0.8333, 0.1664], ["N", 0.0, 0.0, 0.1664], ["N", 0.1667, 0.3333, 0.1664], ["N", 0.3333, 0.6667, 0.1664], ["N", 0.3333, 0.1667, 0.1664], ["N", 0.5, 0.5, 0.1664], ["N", 0.6667, 0.8333, 0.1664], ["N", 0.5, 0.0, 0.1664], ["N", 0.6667, 0.3333, 0.1664], ["N", 0.8333, 0.6667, 0.1664], ["N", 0.8333, 0.1667, 0.1664], ["Ga", 0.0, 0.5, 0.2051], ["Ga", 0.1667, 0.8333, 0.2051], ["Ga", 0.0, 0.0, 0.2051], ["Ga", 0.1667, 0.3333, 0.2051], ["Ga", 0.3333, 0.6667, 0.2051], ["Ga", 0.3333, 0.1667, 0.2051], ["Ga", 0.5, 0.5, 0.2051], ["Ga", 0.6667, 0.8333, 0.2051], ["Ga", 0.5, 0.0, 0.2051], ["Ga", 0.6667, 0.3333, 0.2051], ["Ga", 0.8333, 0.6667, 0.2051], ["Ga", 0.8333, 0.1667, 0.2051], ["N", 0.1667, 0.6667, 0.2177], ["N", 0.3333, 1.0, 0.2177], ["N", 0.1667, 0.1667, 0.2177], ["N", 0.3333, 0.5, 0.2177], ["N", 0.5, 0.8333, 0.2177], ["N", 0.5, 0.3333, 0.2177], ["N", 0.6667, 0.6667, 0.2177], ["N", 0.8333, 1.0, 0.2177], ["N", 0.6667, 0.1667, 0.2177], ["N", 0.8333, 0.5, 0.2177], ["N", 0.0, 0.8333, 0.2177], ["N", 1.0, 0.3333, 0.2177], ["H", 0.3333, 1.0, 0.2378], ["H", 0.1667, 0.1667, 0.2378], ["H", 0.3333, 0.5, 0.2378], ["H", 0.5, 0.8333, 0.2378], ["H", 0.6667, 0.6667, 0.2378], ["H", 0.6667, 0.1667, 0.2378], ["H", 0.8333, 0.5, 0.2378], ["H", 0.0, 0.8333, 0.2378], ["H", 1.0, 0.3333, 0.2378], ["P", 0.5214, 0.3329, 0.9532], ["Sr", 0.3591, 0.6403, 0.8725], ["N", 0.397, 0.9564, 0.792], ["N", 0.4578, 0.1535, 0.6843], ["P", 0.0235, 0.2911, 0.8805], ["Sr", 0.8667, 0.738, 0.6859], ["O", 0.1161, 0.471, 0.7913], ["N", 0.453, 0.2217, 0.7957], ["O", 0.0152, 0.7958, 0.8945], ["Sr", 0.3615, 0.5779, 0.6831], ["N", 0.8569, 0.5673, 0.8245], ["Sr", 0.811, 0.3485, 0.9338], ["O", 0.8411, 0.725, 0.7866], ["N", 0.561, 0.3395, 0.922], ["N", 0.6035, 0.8235, 0.8468], ["Sr", 0.1964, 0.544, 0.6148], ["O", 0.1686, 0.7875, 0.7066], ["O", 0.9822, 0.5365, 0.9613], ["Sr", 0.2255, 0.1415, 0.7118], ["O", 0.4047, 0.5775, 0.8283], ["P", 0.0414, 0.0191, 0.654], ["O", 0.2488, 0.2468, 0.7758], ["O", 0.2237, 0.8359, 0.9624], ["O", 0.1509, 0.7857, 0.774], ["O", 0.7977, 0.9909, 0.7576], ["N", 0.0609, 0.6937, 0.6432], ["O", 0.2406, 0.6131, 0.7228], ["O", 0.494, 0.4743, 0.5943], ["O", 0.0816, 0.9708, 0.6798], ["Sr", 0.225, 0.5882, 0.9474], ["O", 0.6455, 0.8615, 0.5909], ["O", 0.6712, 0.2978, 0.8816], ["O", 0.1352, 0.3257, 0.5929], ["N", 0.013, 0.1509, 0.7272], ["P", 0.0197, 0.5644, 0.662], ["N", 0.455, 0.2911, 0.7439], ["N", 0.4497, 0.1671, 0.6602], ["O", 0.4358, 0.5199, 0.7467], ["O", 0.1114, 0.0482, 0.8487], ["Sr", 0.5963, 0.7067, 0.9339], ["O", 0.5653, 0.7654, 0.7969], ["Sr", 0.6565, 0.6785, 0.6171], ["P", 0.8528, 0.0337, 0.7284], ["O", 0.9025, 0.8266, 0.8327], ["N", 0.5398, 0.4826, 0.9612], ["Sr", 0.4626, 0.0125, 0.9498], ["O", 0.1505, 0.3953, 0.8637], ["Sr", 0.613, 0.4222, 0.6778], ["Sr", 0.0237, 0.9708, 0.7677], ["O", 0.4041, 0.8162, 0.6947], ["Sr", 0.2946, 0.2656, 0.6143], ["P", 0.3616, 0.2061, 0.7698], ["P", 0.8102, 0.6758, 0.8167], ["O", 0.9755, 0.0598, 0.8098], ["O", 0.6169, 0.64, 0.6656], ["P", 0.5617, 0.7028, 0.8255], ["O", 0.7832, 0.16, 0.9627], ["O", 0.9483, 0.9249, 0.9635], ["O", 0.0499, 0.5811, 0.5879], ["O", 0.4822, 0.7975, 0.6299], ["Sr", 0.2505, 0.9589, 0.8737], ["N", 0.3736, 0.1944, 0.9602], ["O", 0.3921, 0.6783, 0.587], ["Sr", 0.3009, 0.3335, 0.9222], ["Sr", 0.9527, 0.55, 0.7827], ["N", 0.3656, 0.8687, 0.7425], ["Sr", 0.6568, 0.7269, 0.7575], ["Sr", 0.177, 0.4063, 0.7514], ["N", 0.7712, 0.2656, 0.585], ["N", 0.2783, 0.0455, 0.7572], ["Sr", 0.1759, 0.3271, 0.8201], ["O", 0.8149, 0.8847, 0.7163], ["N", 0.6502, 0.6194, 0.8246], ["Sr", 0.5651, 0.1427, 0.6162], ["P", 0.2947, 0.9109, 0.7666], ["O", 0.154, 0.3431, 0.9598], ["Sr", 0.0099, 0.7719, 0.9416], ["P", 0.5268, 0.2309, 0.8969], ["Sr", 0.2647, 0.9023, 0.6642], ["O", 0.8342, 0.6673, 0.5918], ["O", 0.7528, 0.0738, 0.7128], ["P", 0.4847, 0.435, 0.7305], ["O", 0.9042, 0.1869, 0.8624], ["N", 0.864, 0.4853, 0.6733], ["P", 0.4915, 0.8264, 0.5996], ["O", 0.0655, 0.2048, 0.8987], ["O", 0.3704, 0.5746, 0.9152], ["Sr", 0.8906, 0.9218, 0.8776], ["O", 0.0696, 0.1707, 0.6555], ["O", 0.6412, 0.3115, 0.9671], ["N", 0.4875, 0.7623, 0.9701], ["N", 0.1184, 0.4983, 0.6638], ["Sr", 0.8451, 0.4812, 0.6118], ["O", 0.9796, 0.38, 0.8976], ["O", 0.3974, 0.394, 0.7039], ["Sr", 0.5591, 0.1078, 0.7302], ["Sr", 0.0811, 0.8311, 0.6006], ["Sr", 0.8941, 0.1322, 0.6105], ["P", 0.2883, 0.7684, 0.7174], ["Sr", 0.9872, 0.5952, 0.8678], ["O", 0.641, 0.5279, 0.7235], ["Sr", 0.9207, 0.2606, 0.6797], ["O", 0.8841, 0.9156, 0.6488], ["O", 0.7415, 0.9345, 0.9095], ["Sr", 0.653, 0.0394, 0.8768], ["Sr", 0.595, 0.3657, 0.8397], ["Sr", 0.6588, 0.9068, 0.6702], ["Sr", 0.7291, 0.0168, 0.8062], ["P", 0.5181, 0.1173, 0.7972], ["O", 0.637, 0.158, 0.7765], ["O", 0.1367, 0.0138, 0.6325], ["N", 0.4525, 0.9368, 0.59], ["O", 0.4212, 0.2467, 0.8782], ["P", 0.0466, 0.9765, 0.8222], ["O", 0.3655, 0.1426, 0.5901], ["O", 0.2237, 0.7395, 0.8555], ["N", 0.4734, 0.0695, 0.9031], ["Sr", 0.2919, 0.7138, 0.8111], ["O", 0.5829, 0.1307, 0.8247], ["O", 0.7482, 0.1213, 0.647], ["Sr", 0.925, 0.096, 0.9394]]}, "definitions": "The barrier for holes is the channel's valence edge less the insulator's, and that for electrons is the insulator's conduction edge less the channel's. By our own rule, the glass's valence edge passes over one filled level for every 20 anions, which in oxides usually puts it 0.2 to 0.7 eV under the highest, and with nitrogen can put it further. Its conduction edge passes over up to as many empty levels that are spread over fewer than ten atoms.", "run_times": ["r²SCAN and HSE06 on the channel's crystal (4 atoms): 11 s on 16 vCPUs (Intel Xeon).", "melt, quench and vibrations of the glass with PET-MAD, 6 runs (106 atoms): 1,829 to 1,896 s each on 4 vCPUs (AMD EPYC).", "r²SCAN relaxation of the glass in the DFT code, 6 runs (106 atoms): 182 to 665 s each on 16 vCPUs (AMD EPYC, Intel Xeon).", "levels of the glass in the DFT code, once with HSE06 and twice with dielectric-dependent PBE0, 6 runs (106 atoms): 211 to 409 s each on 16 vCPUs (AMD EPYC, Intel Xeon).", "melt and quench of the insulator on the channel with PET-MAD, 10 runs (289 atoms): 695 to 4,413 s each on 16 vCPUs (AMD EPYC, Intel Xeon).", "r²SCAN relaxation of the stack in the DFT code, 10 runs (379 atoms): 596 to 2,783 s each on 16 vCPUs (AMD EPYC, Intel Xeon)."]}